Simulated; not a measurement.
{"formula": "TiPtZn", "space_group": "P-62m", "property": "orbital make-up of the electronic states", "method": {"name": "r²SCAN, with Löwdin's projections of the states", "program": "our DFT code", "known_error": "In our tests on 61 crystals, our DFT code and VASP agreed within 0.05 eV on a centre and 1 point on a share nine times in ten, but another choice of orbitals often changes a share by 10 to 60% of itself, and typically moves a centre by 0.1 eV, or by 0.3 for an early metal's d and 0.7 for a metal's p."}, "notes": ["Our DFT code projects the states on free atoms' orbitals, made orthogonal by Löwdin's method, and our own script averages over energy, so counts and shares are approximate.", "A shell's centre is the mean energy of the middle 80% of its filled states, over all its element's atoms, and its marks are the means around their 10% and 90% points. Its count includes its share of the bonds, so a formally empty shell has one too.", "In our tests against measurement (in arXiv:1505.05245 and arXiv:2007.11150), r²SCAN put the d states of Zn and Cd 1.6 to 3.2 eV too high.", "Energies are from the Fermi level, and states are counted down to −12 eV, or −17 for Ti 3d and Zn 3d. A shell may have gaps between its marks, so its centre is a mean and needn't be a level. Weight in a distant band can pull a mark far out, and the centre too.", "Densities of states are of both spins, and are converged to about 5%, except beside narrow peaks and in dips. Those at the Fermi level are averaged over about 0.1 eV, so beside a steep edge they take in its tail.", "The rest of the states lies in shells that aren't named, such as most elements' outer s, or in no orbital, as between the atoms. Most metals' empty p shells aren't projected on, so their neighbours' counts and shares take in part of that weight.", "These states are calculated without spin–orbit coupling, which would split Pt 5d.", "The remaining notes are on the crystal's structure and ground state.", "r²SCAN can give a metal moments that are too large, or that the real one lacks, and can choose the wrong order."], "caution": "The crystal's structure or ground state is in some doubt; see the notes after the results.", "structure": {"cell": {"a": 7.408, "c": 2.837}, "sites": [["Ti", "3f", 0.3711, 0, 0], ["Pt", "1a", 0, 0, 0], ["Pt", "2d", "1/3", "2/3", 0.5], ["Zn", "3g", 0.7037, 0, 0.5]], "relaxed_in": "r²SCAN", "starting_structure": "a calculated one from the Alexandria database"}, "values": {"filled_shells": {"Ti 3d": {"electrons_per_atom": 3.0, "centre_eV": -1.89, "lower_mark_eV": -5.4, "upper_mark_eV": -0.2}, "Pt 5d": {"electrons_per_atom": 9.0, "centre_eV": -3.99, "lower_mark_eV": -5.9, "upper_mark_eV": -2.3}, "Zn 3d": {"electrons_per_atom": 9.9, "centre_eV": -7.33, "lower_mark_eV": -7.6, "upper_mark_eV": -6.5}}, "states_at_the_fermi_level_per_eV_per_atom": 0.53, "mean_states_per_eV_per_atom_in_ranges_from_the_fermi_level": {"−1.5 to 0 eV": 0.6, "−0.3 to 0 eV": 0.79, "0 to 0.3 eV": 0.41, "0 to 1.5 eV": 0.68}, "shares_at_the_fermi_level_percent": {"Ti 3d": 66, "Pt 5d": 9, "Zn 3d": 1, "the rest": 25}, "states_at_the_fermi_level_per_eV_per_atom_of_its_element": {"Ti 3d": 1.05, "Pt 5d": 0.14, "Zn 3d": 0.01}}, "ground_state": {"method": "r²SCAN", "program": "our DFT code", "energy_above_hull_meV_per_atom": 34, "magnetic_order": "ferromagnetic", "kind_of_order_is_decided_in_this_method": false}, "notes_on_the_results": {"notes": ["Within 1.5 eV of the Fermi level the density of states, per eV and atom and averaged over about 0.1 eV, is highest (1.27) at +1.45 eV. Within 1.5 eV of the Fermi level it is lowest (0.35) at +0.30 eV.", "The remaining notes are on the crystal's structure and ground state.", "The crystal lies 34 meV per atom above another structure of this formula, one built by analogy with a form of TiNiZn, in space group Cmcm.", "The magnetic order is undecided, since the lowest states are too close to rank with confidence."]}, "run_times": {"this_property": ["Our DFT code, r²SCAN single point with density of states (9 atoms, 432 k-points, 2,300-point k-mesh for the density of states, spin-polarised): 69 s on 16 vCPUs (Intel Xeon)."]}}